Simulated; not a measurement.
{"formula": "CaSc3Ni8", "space_group": "R3m", "property": "plasma frequency and Fermi velocity", "method": {"name": "r²SCAN", "program": "The DFT code and BoltzTraP2 26.3.1", "known_error": "In our tests on 28 metals, its plasma frequencies missed the measured ones by 13% in the median and were mostly too high, most of all in the magnets Fe and FeSn, at 1.7 and 2.6 times the measured."}, "notes": ["BoltzTraP2 interpolated the bands from 396 irreducible k-points. The sums over the Fermi surface are at 300 K, without spin–orbit coupling. The plasma frequency is Drude's, unscreened. All electrons are taken to have one mean free path λ, which isn't calculated. Correlations that make electrons heavier are left out."], "values": {"plasma_frequency_eV": 3.05, "rms_fermi_velocity_1e5_m_per_s": 2.92, "resistivity_times_mean_free_path_1e-16_ohm_m2": 16.2, "lowest_plasma_frequency_eV": 2.99, "highest_plasma_frequency_eV": 3.15, "resistivity_times_mean_free_path_along_best_axis_1e-16_ohm_m2": 15.3, "resistivity_times_mean_free_path_along_worst_axis_1e-16_ohm_m2": 16.8}, "structure": {"cell": {"a": 4.885, "c": 23.943}, "sites": [["Ca", "3a", 0, 0, 0], ["Sc", "3a", 0, 0, 0.1257], ["Sc", "3a", 0, 0, 0.5004], ["Sc", "3a", 0, 0, 0.6243], ["Ni", "3a", 0, 0, 0.3126], ["Ni", "3a", 0, 0, 0.8128], ["Ni", "9b", 0.1653, 0.8347, 0.3984], ["Ni", "9b", 0.1684, 0.8316, 0.894]], "relaxed_in": "r²SCAN", "starting_structure": "a calculated one from the Alexandria database"}, "ground_state": {"method": "r²SCAN", "program": "dft", "energy_above_hull_meV_per_atom": 20, "magnetic_order": "none"}, "notes_on_the_results": {"notes": ["The plasma frequency is 2.99 eV in the ab plane and 3.15 along c, with a root mean square of 3.05. On their own k-mesh, these sums have 0.57 states per eV and atom at the Fermi level.", "The resistivity times λ is 16.8 × 10⁻¹⁶ Ω m² in the ab plane and 15.3 along c, with a harmonic mean of 16.2."]}, "run_times": {"this_property": ["r²SCAN single point with band energies (12 atoms, 256 k-points, bands at 58 k-points): 25 s on 4 vCPUs (AMD EPYC).", "r²SCAN single point with band energies, 4 runs (12 atoms, 256 k-points): from 18 s (bands at 144 k-points) to 38 s (bands at 320 k-points) on 16 vCPUs (AMD EPYC), summing to 2.0 min.", "BoltzTraP2, band interpolation and Boltzmann transport, 3 runs (12 atoms): from 5 s (10 bands, 58 irreducible k-points) to 6 s (11 bands, 144 irreducible k-points) on 4 vCPUs (AMD EPYC), summing to 16 s.", "Together these used 36 vCPU-minutes."]}}